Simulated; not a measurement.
{"material": "amorphous Fe₇₁Ta₂₀C₉", "nominal_atomic_percent": {"C": 9.0, "Fe": 71.0, "Ta": 20.0}, "how_its_cells_were_made": "The learned potential PET-OMat-S 1.0 cooled 4 melts of about 100 atoms (starting temperature 3500 to 3900 K) at 96 to 110 K/ps, with its pressure corrected to DFT's, to 45% of their starting temperature, and then to 300 K in a few ps. VASP, in r²SCAN at one k-point, with collinear spin from a ferromagnetic start, then relaxed each glass's atoms and volume at 0 K. So fast a quench leaves more disorder than a real glass has, and the composition may really crystallise or unmix.", "cell": "Number 2 of 4. One cell's values scatter about the glass's.", "atoms_in_the_cell": {"C": 9, "Fe": 71, "Ta": 20}, "structure": {"method": "A learned potential's quench, relaxed in r²SCAN by VASP.", "cubic_cell_side_angstrom": 10.807, "positions_angstrom": {"C": [[3.62, 1.7, 5.08], [9.1, 1.34, 0.18], [2.76, 9.05, 5.43], [1.54, 6.8, 3.1], [5.24, 9.87, 6.74], [10.68, 9.41, 4.63], [9.32, 5.86, 1.54], [1.91, 6.9, 8.16], [2.34, 6.1, 0.55]], "Fe": [[3.49, 4.96, 10.1], [7.83, 5.43, 0.28], [0.21, 6.16, 7.83], [6.08, 1.73, 9.27], [4.82, 0.83, 0.8], [6.55, 10.78, 7.84], [8.83, 0.13, 6.47], [7.72, 6.95, 2.32], [7.23, 1.41, 0.64], [9.39, 5.35, 6.17], [4.09, 7.21, 0.3], [10.72, 10.08, 1.99], [1.4, 8.73, 8.29], [5.94, 6.17, 7.21], [9.1, 2.8, 6.61], [0.84, 9.61, 10.46], [0.86, 1.45, 2.59], [2.9, 7.77, 3.99], [10.0, 7.85, 0.95], [10.39, 0.57, 4.54], [1.37, 7.01, 10.04], [6.48, 10.67, 5.39], [2.01, 7.52, 6.31], [1.15, 4.4, 10.75], [2.07, 3.18, 8.75], [5.37, 4.19, 6.08], [4.06, 10.43, 4.8], [0.54, 5.98, 1.69], [7.82, 7.84, 10.41], [5.79, 6.03, 9.65], [4.14, 9.52, 2.37], [3.23, 3.49, 4.0], [5.11, 2.86, 2.18], [5.69, 4.8, 3.68], [5.76, 5.62, 1.36], [1.74, 9.97, 3.7], [5.94, 8.51, 1.05], [3.64, 7.47, 8.75], [6.84, 2.11, 6.8], [6.57, 8.75, 3.76], [1.16, 10.09, 6.14], [8.58, 3.24, 10.55], [3.89, 5.7, 4.99], [8.13, 1.52, 4.52], [2.73, 3.21, 6.31], [5.04, 7.19, 3.03], [10.07, 8.05, 9.25], [10.21, 3.8, 8.77], [3.46, 1.1, 3.02], [8.7, 9.72, 4.15], [9.26, 10.16, 10.64], [1.76, 1.43, 4.95], [4.81, 3.61, 8.35], [8.33, 9.36, 8.44], [10.68, 7.81, 3.5], [8.16, 9.33, 1.77], [7.63, 3.95, 5.15], [3.67, 1.73, 9.73], [2.3, 0.12, 1.08], [9.2, 1.24, 2.17], [8.22, 6.76, 8.09], [9.43, 5.6, 3.54], [10.51, 10.34, 8.36], [9.99, 3.96, 1.48], [3.4, 9.55, 7.36], [1.18, 3.76, 2.74], [6.65, 10.23, 10.31], [0.57, 4.09, 6.75], [2.07, 0.34, 8.7], [7.43, 8.68, 6.31], [9.97, 5.81, 10.21]], "Ta": [[3.74, 9.71, 10.14], [8.64, 1.31, 8.82], [10.17, 3.18, 4.33], [1.97, 8.22, 1.52], [4.78, 8.0, 5.76], [7.58, 3.4, 2.5], [7.51, 4.22, 8.28], [7.28, 6.54, 4.96], [5.59, 2.22, 4.55], [1.21, 5.58, 4.76], [4.28, 1.2, 7.12], [3.24, 5.44, 2.3], [5.91, 8.43, 8.57], [6.49, 0.27, 2.72], [3.22, 5.36, 7.41], [5.7, 3.58, 10.79], [10.0, 8.22, 6.35], [0.35, 1.56, 10.54], [0.42, 1.66, 7.24], [2.81, 2.75, 1.01]]}}, "density": {"method": "The volume that VASP's r²SCAN gave after the learned potential's quench.", "known_error": "Against 31 measured amorphous metals it was 3% high on average, and its root-mean-square error in a change was 9%.", "g_per_cm3": 10.1}}